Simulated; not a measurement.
{"formula": "CuNiRhF6", "space_group": "P4_2nm", "property": "band gap and magnetic moments under pressure", "method": {"name": "r²SCAN+U (U = 2.4 eV on Ni), from cells of slightly less and more volume with the shape and atoms relaxed, at 0 K", "program": "dft", "known_error": "In our tests of r²SCAN on nine mostly stiff crystals without moments, the gap's dE/d ln V was on average 1.0 eV from the measured one and its dE/dP 7 meV per GPa, though a soft crystal's error per GPa can be many times that, and those tests say nothing of a magnet's slopes."}, "notes": ["The remaining notes are on the crystal's structure and ground state.", "r²SCAN+U can choose the wrong magnetic order, or give one to a crystal that really has none."], "caution": "Some of these results are doubtful; see the notes after them.", "structure": {"cell": {"a": 4.704, "c": 9.607}, "sites": [["Cu", "2a", 0, 0, 0], ["Ni", "2a", 0, 0, 0.3334], ["Rh", "2a", 0, 0, 0.667], ["F", "4c", 0.1939, 0.1939, 0.5005], ["F", "4c", 0.197, 0.197, 0.1717], ["F", "4c", 0.2007, 0.2007, 0.8299]], "relaxed_in": "r²SCAN+U (U = 2.4 eV on Ni)", "starting_structure": "a calculated one from the Alexandria database"}, "values": {"gap_slope_with_pressure_meV_per_GPa": -22.6, "gap_slope_with_log_volume_eV": 2.5, "least_direct_gap_slope_with_log_volume_eV": 0.62, "log_moment_slope_with_log_volume": -1.63, "hydrostatic_bulk_modulus_GPa": 110}, "ground_state": {"method": "r²SCAN+U", "program": "dft", "energy_above_hull_meV_per_atom": 100, "band_gap_eV": 0.15, "magnetic_order": "ferrimagnetic"}, "notes_on_the_results": {"notes": ["With 1% less and more volume (steps of 0.01 in ln V), and the shape and atoms relaxed, in the same magnetic order, the pressure changes by +1.14 and −1.07 GPa, which is a bulk modulus of 110 GPa. Each 1% of volume changes a by 0.52% and c by −0.03%.", "The r²SCAN+U gap changes by −25 meV when squeezed and by +25 meV when stretched, so dE/d ln V is 2.50 eV and dE/dP is −22.6 meV per GPa.", "The least direct gap changes by −6 meV when squeezed and by +7 meV when stretched, so its dE/d ln V is 0.62 eV and its dE/dP is −5.6 meV per GPa.", "The integral of the spin density's size, which is 0.30 μB per atom, changes by +1.61% when squeezed and by −1.64% when stretched, so d ln m/d ln V is −1.63. The net moment doesn't change.", "Its elastic constants didn't settle whether the structure is mechanically stable, and these results are for it with its symmetry kept.", "A slope of under 1 eV in the volume is within the method's error, so even its sign is unsure.", "The remaining notes are on the crystal's structure and ground state.", "The crystal has moments on Cu, which has no U, and in our tests on such compounds so narrow a gap in r²SCAN+U was typically a seventh of HSE06's."]}, "run_times": {"this_property": ["r²SCAN+U relaxation in a fixed cell, 7 runs (18 atoms, 192 k-points, spin-polarised): from 26 s (1 step) to 51 s (4 steps) on 16 vCPUs (AMD EPYC), summing to 4.4 min.", "r²SCAN+U single point with band energies, 3 runs (18 atoms, 192 k-points, bands at 70 k-points, spin-polarised): 30 to 41 s each on 16 vCPUs (AMD EPYC), summing to 1.7 min.", "Together these used 98 vCPU-minutes."]}}